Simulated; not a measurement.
{"formula": "ScTaP2", "space_group": "R3m", "property": "optical response and colour of a metal", "method": {"name": "r²SCAN", "program": "dft", "known_error": "In our tests on 21 metals, its reflectance near 633 nm missed the measured one by 4 percentage points in the median, but by 19 to 28 in copper, TiN and AuAl₂, and in an earlier test by 38 in VN."}, "notes": ["The spectrum is that of independent particles, without local fields or spin–orbit coupling. The free electrons' damping isn't calculated, but taken as 0.1 eV. The transitions between bands are smeared by 0.1 eV, and their lifetimes, which would smooth peaks and dips, are left out.", "A reflectance is a flat surface's at normal incidence, and the colour is that of its mirror reflection in daylight. They and ε are means over polarisations. The film is free-standing and has that mean ε, and the sunlight is AM1.5G. The sphere is far smaller than the wavelength, and a value for a range is a mean over photon energy. The dip is the lowest clear local minimum from 390 to 750 nm, and its place is only rough."], "caution": "Some of these results are doubtful; see the notes after them.", "values": {"unscreened_plasma_energy_of_free_electrons_eV": null, "polarisation_of_plasmon_and_onset": "none, as they are those of the mean ε", "lowest_plasmon_eV": null, "interband_onset_eV": null, "reflectance_percent": {"450 nm": 40, "550 nm": 46, "633 nm": 50, "650 nm": 51}, "permittivity_at_633_nm": {"ε1": 8.6, "ε2": 20}, "dip_in_reflectance": {"wavelength_nm": 450, "reflectance_percent": 40}, "interband_ε2": {"0.5 eV": 8.9, "0.75 eV": 8.6, "1 eV": 18, "1.25 eV": 27, "1.5 eV": 29, "2 eV": 20, "3 eV": 14, "5 eV": 12}, "colour_CIELAB": {"L*": 74, "a*": 1, "b*": 6, "C*": 6}, "sunlight_absorbed_by_an_opaque_piece_percent": 50, "daylight_through_a_10_nm_film_percent": 25, "width_of_hyperbolic_range_eV": 0.0, "absorption_of_a_small_sphere_in_water_um2_per_um3": {"400 to 700 nm": 12, "700 to 1350 nm": 2.9}, "mean_interband_ε2_from_800_to_2500_nm": 19}, "structure": {"cell": {"a": 3.553, "c": 18.799}, "sites": [["Sc", "3a", 0, 0, 0], ["Ta", "3a", 0, 0, 0.1744], ["P", "3a", 0, 0, 0.4257], ["P", "3a", 0, 0, 0.5846]], "relaxed_in": "r²SCAN", "starting_structure": "a calculated one from the Alexandria database"}, "ground_state": {"method": "r²SCAN", "program": "dft", "energy_above_hull_meV_per_atom": 84, "magnetic_order": "none"}, "notes_on_the_results": {"notes": ["In this method it is a semimetal, whose few free carriers depend on how the Fermi level is smeared. Their plasma energy comes out about 0.6 eV (0.8 across c and 0.3 along c), which is too rough to count as a value, and the plasmon gets none either.", "Up to 8 eV, the mean ε₂ of the transitions between bands has local peaks of 31 at 1.4 eV and 17 at 3.5 eV. It is already over 1 at 0.3 eV, the lowest energy that is looked at, so no onset is given.", "At 633 nm, depending on the polarisation, it reflects 48% across c and 54% along c, a contrast of 6 points.", "The absorption of a small sphere of it in water has no strong, clear peak between 0.5 and 5 eV, but rises to 40 μm² per μm³ by 5 eV. The sphere's plasmon needs ε₁ near −3.5 and a small ε₂.", "From 4.54 eV to 6.15 eV, ε₁ is negative for one polarisation and positive for another, and that is the widest of several such stretches. But to count as hyperbolic it has to be larger in size than ε₂ in both, and no such range is 0.05 eV wide. Within that stretch it comes nearest at 5.11 eV, where ε is 1.2 + 11i across c and −1.2 + 11i along c."]}, "run_times": {"this_property": ["r²SCAN single point with independent-particle optics (4 atoms, 864 k-points, 49 bands, k·p interpolation between the k-points): 33 s on 4 vCPUs (AMD EPYC)."]}}